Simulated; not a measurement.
{"formula": "CrIrTe4", "space_group": "C2/m", "property": "altermagnetism and spin splitting", "method": {"name": "r²SCAN+rVV10", "program": "dft", "known_error": "Its classing of a given order agreed with a second analysis for all 137 antiferromagnets in our tests, so it is as sure as the calculated order and structure."}, "notes": ["The values leave out spin–orbit coupling.", "The remaining notes are on the crystal's structure and ground state.", "r²SCAN+rVV10 can give a metal moments that are too large, or that the real one lacks, and can choose the wrong order."], "structure": {"cell": {"a": 13.281, "b": 3.938, "c": 6.677, "beta": 120.06}, "sites": [["Cr", "2a", 0, 0, 0], ["Ir", "2d", 0, 0.5, 0.5], ["Te", "4i", 0.126, 0, 0.4677], ["Te", "4i", 0.3713, 0, 0.0385]], "relaxed_in": "r²SCAN+rVV10", "starting_structure": "a calculated one from the Alexandria database"}, "values": {"is_altermagnet": false, "largest_spin_moment_within_a_sphere_μB": 3.05}, "ground_state": {"method": "r²SCAN+rVV10", "program": "dft", "energy_above_hull_meV_per_atom": 66, "magnetic_order": "antiferromagnetic"}, "notes_on_the_results": {"notes": ["In the calculated order, spins are parallel out to 6.68 Å, and opposed in all of the Cr–Cr pairs at 6.93 Å and in none at 7.75 Å. The real crystal's pattern can be another.", "It isn't an altermagnet, since a translation takes one spin's atoms to the other's, which makes the two spins' bands the same at every k-point. None of the orders that were searched is one."]}}